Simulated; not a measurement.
{"formula": "AgCu2PdCl6", "space_group": "P-1", "property": "relaxed structure and formation energy", "method": {"name": "r²SCAN+U+rVV10 (U = 3 eV on Cu)", "program": "dft", "known_error": "On oxides, oxysalts and halides of mono- and divalent Cu in our tests, each left out of the fit of its elements' energies, it missed measured formation enthalpies by 0.02 eV per atom on average. Its competing phases and elements may have used any of our builds. Put on one zero, their energies agreed within 0.13 meV per atom in nine of ten, but about one magnetic run in fifty ended in another state."}, "notes": ["The hull is built from a list of measured and predicted phases of these elements, in the same method. Most of those were relaxed by a learned potential and then loosely by DFT, which in a few left the potential's cell as it was.", "The energies of the metals with a U, and of O₂, F₂ and Cl₂, each have a shift that is fitted to measured formation enthalpies.", "The states at the Fermi level are averaged over about 0.1 eV.", "A label such as Cl1 counts that element's sites, in the structure's order.", "Our list of phases has no other structure of this formula, so none was compared.", "r²SCAN+U+rVV10 can choose the wrong magnetic order, or give one to a crystal that really has none."], "caution": "Some of these results are doubtful; see the notes after them.", "structure": {"cell": {"a": 6.331, "b": 6.365, "c": 6.872, "alpha": 63.64, "beta": 62.8, "gamma": 60.9}, "sites": [["Ag", "1a", 0, 0, 0], ["Cu", "2i", 0.2352, 0.2441, 0.2735], ["Pd", "1h", 0.5, 0.5, 0.5], ["Cl", "2i", 0.1134, 0.4131, 0.739], ["Cl", "2i", 0.2598, 0.8913, 0.2569], ["Cl", "2i", 0.4173, 0.7342, 0.7396]], "relaxed_in": "r²SCAN+U+rVV10 (U = 3 eV on Cu)", "before_relaxation": {"source": "a calculated one from the Alexandria database", "space_group": "P-1", "cell": {"a": 5.992, "b": 6.926, "c": 7.33, "alpha": 80.68, "beta": 67.13, "gamma": 68.68}, "sites": [["Ag", "1a", 0, 0, 0], ["Cu", "2i", 0.1666, 0.2633, 0.2692], ["Pd", "1h", 0.5, 0.5, 0.5], ["Cl", "2i", 0.1274, 0.4287, 0.7098], ["Cl", "2i", 0.228, 0.9412, 0.2264], ["Cl", "2i", 0.4636, 0.7026, 0.7439]]}}, "values": {"formation_energy_eV_per_atom": -0.646, "energy_above_hull_meV_per_atom": 38, "band_gap_eV": 0.0, "states_at_fermi_level_per_eV_per_atom": 0.25, "unenhanced_sommerfeld_coefficient_mJ_per_K2_per_mol_of_atoms": 0.58, "density_g_per_cm3": 4.46, "volume_Å3_per_atom": 20.63, "magnetic_order": "ferromagnetic", "kind_of_order_is_decided_in_this_method": false, "net_moment_μB_per_formula_unit": 1.0, "dimensions_of_bonding": 3, "is_polar": false, "nearest_neighbours_Å": {"Cu–Cl": 2.23, "Pd–Cl": 2.41, "Ag–Cl": 2.6}, "neighbours": {"Ag": "6 Cl (2 at 2.60, 2 at 2.66 and 2 at 2.67 Å) [AgCl₆ octahedron]", "Cu": "3 Cl at 2.23 Å [CuCl₃ trigonal plane]", "Pd": "6 Cl (2 at 2.41, 2 at 2.42 and 2 at 2.50 Å) [PdCl₆ octahedron]", "Cl1": "1 Cu at 2.23 Å, 1 Pd at 2.41 Å and 1 Ag at 2.67 Å", "Cl2": "1 Cu at 2.23 Å, 1 Pd at 2.50 Å and 1 Ag at 2.60 Å", "Cl3": "1 Cu at 2.23 Å, 1 Pd at 2.42 Å and 1 Ag at 2.66 Å"}, "shortest_distances_of_other_pairs_Å": {"Cu–Pd": 3.87, "Ag–Cu": 3.95}, "lowest_mixture_of_other_formulas": [{"formula": "PdCl2", "space_group": "P2_1/c", "share_of_atoms": 0.3, "formation_energy_eV_per_atom": -0.637, "structure_is_from": "the Materials Project"}, {"formula": "CuCl2", "space_group": "C2/m", "share_of_atoms": 0.3, "formation_energy_eV_per_atom": -0.754, "structure_is_from": "the Materials Project"}, {"formula": "AgCl", "space_group": "Fm-3m", "share_of_atoms": 0.2, "formation_energy_eV_per_atom": -0.617, "structure_is_from": "the Materials Project"}, {"formula": "CuCl", "space_group": "F-43m", "share_of_atoms": 0.2, "formation_energy_eV_per_atom": -0.718, "structure_is_from": "the Materials Project"}], "energy_above_that_mixture_meV_per_atom": 38}, "notes_on_the_results": {"notes": ["DFT reaches this structure both by itself and after a learned potential has taken the relaxation's first steps. No distortion of lower symmetry was looked for, except any that an order of spins or orbitals brings, so the crystal may be unstable against one.", "Another state ties with parallel spins, which are shown by convention.", "The crystal's relaxation moved far from the starting structure.", "Through its 6 Cl, Ag shares corners with 6 Cu and 6 Pd. Through its 3 Cl, Cu shares corners with 3 Ag and 3 Pd. Through its 6 Cl, Pd shares corners with 6 Ag and 6 Cu.", "The crystal's strongest bonds, judged by their lengths, formed layers before its relaxation, and now form a three-dimensional network. A bond that joins them, Pd–Cl, has shortened from 3.60 to 2.41 Å.", "The formation energy is relative to fcc Ag, Cu's fitted energy, fcc Pd (ferromagnetic in r²SCAN+rVV10, unlike the real metal; the moments lower that metal by about 10 meV per Pd atom) and Cl₂'s fitted energy.", "The magnetic order is undecided, since the lowest states are too close to rank with confidence.", "Occupations of the d shells' natural orbitals, out of 1 for each spin, with U = 3 eV on Cu: Cu, 1.00 × 2, 0.99, 0.97 × 2 in both spins.", "It has no gap, as the valence and conduction bands overlap, by at least 0.63 eV.", "The crystal comes out as a metal with its U, which suits insulators: a U favours moments, and an order of charges or orbitals that would open a gap can be missed."]}, "run_times": {"relaxation_and_ground_state": ["The learned potential PET-MAD, first guess at the structure, which DFT may not use (10 atoms): 17 s on 4 vCPUs (AMD EPYC).", "r²SCAN+U+rVV10 single point, 31 runs (spin-polarised): from 7 s (10 atoms, 90 k-points, light settings) to 3.1 min (40 atoms, 108 k-points) on 16 vCPUs, summing to 12 min.", "r²SCAN+U+rVV10 single point (10 atoms, 90 k-points, light settings): 16 s on 4 vCPUs (Intel Xeon).", "r²SCAN+U+rVV10 relaxation, 10 runs (spin-polarised): from 22 s (10 atoms, 100 k-points, 2 steps) to 7.3 min (40 atoms, 60 k-points, 8 steps) on 16 vCPUs (Intel Xeon), summing to 18 min.", "r²SCAN+U+rVV10 search for the lowest filling of the orbitals (10 atoms, 12 k-points, spin-polarised, light settings): 6.0 min on 4 vCPUs (Intel Xeon).", "r²SCAN+U+rVV10 single point with band energies, 5 runs (10 atoms, 432 k-points, spin-polarised): from 40 s (bands at 60 k-points) to 74 s (bands at 584 k-points) on 16 vCPUs (Intel Xeon), summing to 5.1 min.", "Together these used 9.8 vCPU-hours."]}}